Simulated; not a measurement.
{"formula": "TiGa2Al", "space_group": "I-4m2", "property": "relaxed structure and formation energy", "method": {"name": "r²SCAN", "program": "dft", "known_error": "On alloys and other crystals with few anions or none in our tests, it missed measured formation enthalpies by 0.05 eV per atom and volumes by 1.5% on average. Its competing phases and elements may have used one too. Put on one zero, their energies agreed within 0.13 meV per atom in nine of ten, but about one magnetic run in fifty ended in another state."}, "notes": ["A learned potential took the relaxation's first steps, and DFT finished it. No distortion of lower symmetry was looked for, except any that an order of spins or orbitals brings, so the crystal may be unstable against one.", "The hull is built from a list of measured and predicted phases of these elements, in the same method. Most of those were relaxed by a learned potential and then loosely by DFT, which in a few left the potential's cell as it was.", "In our tests the cohesive energies of 22 transition metals missed by 0.4 eV per atom on average, and a compound carries its elements' errors in proportion.", "The states at the Fermi level are averaged over about 0.1 eV.", "A label such as Ga1 counts that element's sites, in the structure's order.", "The formation energy is relative to ω-Ti (lower in r²SCAN than its usual form), α-Ga and fcc Al.", "Our list of phases has no other structure of this formula, so none was compared."], "structure": {"cell": {"a": 3.765, "c": 8.726}, "sites": [["Ti", "2a", 0, 0, 0], ["Ga", "2b", 0, 0, 0.5], ["Ga", "2c", 0, 0.5, 0.25], ["Al", "2d", 0, 0.5, 0.75]], "relaxed_in": "r²SCAN", "before_relaxation": {"source": "a calculated one from the Open Quantum Materials Database", "space_group": "I-4m2", "cell": {"a": 3.789, "c": 8.78}, "sites": [["Ti", "2a", 0, 0, 0], ["Ga", "2b", 0, 0, 0.5], ["Ga", "2c", 0, 0.5, 0.25], ["Al", "2d", 0, 0.5, 0.75]]}}, "values": {"formation_energy_eV_per_atom": -0.436, "energy_above_hull_meV_per_atom": 0, "cohesive_energy_eV_per_atom": 3.92, "band_gap_eV": 0.0, "states_at_fermi_level_per_eV_per_atom": 0.34, "unenhanced_sommerfeld_coefficient_mJ_per_K2_per_mol_of_atoms": 0.8, "density_g_per_cm3": 5.75, "volume_Å3_per_atom": 15.46, "magnetic_order": "none", "dimensions_of_bonding": 3, "is_polar": false, "nearest_neighbours_Å": {"Ga–Al": 2.66, "Ti–Ga": 2.66}, "neighbours": {"Ti": "8 Ga (4 at 2.66 and 4 at 2.88 Å) and 4 Al at 2.88 Å [cuboctahedron]", "Ga1": "4 Ti at 2.66 Å, 4 Ga at 2.88 Å and 4 Al at 2.88 Å [cuboctahedron]", "Ga2": "4 Al at 2.66 Å, 4 Ti at 2.88 Å and 4 Ga at 2.88 Å [cuboctahedron]", "Al": "8 Ga (4 at 2.66 and 4 at 2.88 Å) and 4 Ti at 2.88 Å [cuboctahedron]"}, "shortest_distances_of_other_pairs_Å": {"Ti–Ti": 3.76, "Al–Al": 3.76}, "lowest_mixture_of_other_formulas": [{"formula": "TiGa3", "space_group": "I4/mmm", "share_of_atoms": 0.5, "formation_energy_eV_per_atom": -0.397, "structure_is_from": "the Materials Project"}, {"formula": "TiGaAl2", "space_group": "I4/mmm", "share_of_atoms": 0.5, "formation_energy_eV_per_atom": -0.44, "structure_is_from": "OQMD"}], "energy_above_that_mixture_meV_per_atom": -17}, "notes_on_the_results": {"notes": ["The relaxed crystal is itself among the listed phases, one from OQMD.", "No lower state came from starting with parallel or opposed spins."]}, "run_times": {"relaxation_and_ground_state": ["The learned potential PET-MAD, first guess at the structure, which DFT may not use (4 atoms): 11 s on 4 vCPUs (Intel Xeon).", "r²SCAN single point, 7 runs: from 4 s (4 atoms, 512 k-points, light settings) to 11 s (8 atoms, 256 k-points, spin-polarised, light settings) on 4 vCPUs (AMD EPYC), summing to 61 s.", "r²SCAN relaxation (4 atoms, 600 k-points, 4 steps): 11 s on 4 vCPUs (AMD EPYC).", "r²SCAN relaxation (4 atoms, 3,888 k-points, 5 steps): 14 s on 16 vCPUs (AMD EPYC).", "r²SCAN single point with band energies (4 atoms, 864 k-points, bands at 336 k-points): 17 s on 4 vCPUs (AMD EPYC).", "Together these used 10 vCPU-minutes."]}}